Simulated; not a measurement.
{"formula": "Fe6RhPt", "space_group": "P4/mmm", "property": "optical response and colour of a metal", "method": {"name": "r²SCAN", "program": "dft", "known_error": "In our tests on 21 metals, its reflectance near 633 nm missed the measured one by 4 percentage points in the median, but by 19 to 28 in copper, TiN and AuAl₂, and in an earlier test by 38 in VN."}, "notes": ["The spectrum is that of independent particles, without local fields or spin–orbit coupling. The free electrons' damping isn't calculated, but taken as 0.1 eV. The transitions between bands are smeared by 0.1 eV, and their lifetimes, which would smooth peaks and dips, are left out.", "A reflectance is a flat surface's at normal incidence, and the colour is that of its mirror reflection in daylight. They and ε are means over polarisations. The film is free-standing and has that mean ε, and the sunlight is AM1.5G. The sphere is far smaller than the wavelength, and a value for a range is a mean over photon energy. The dip is the lowest clear local minimum from 390 to 750 nm, and its place is only rough.", "These are the figures of the magnetic order that is given, and can change much with that order. The plasma energy and colour can be far off if the moments are false.", "The lowest plasmon is taken as the first energy at which ε₁ rises through zero with an ε₂ under 2, or under 5 if that zero is sharp.", "The remaining notes are on the crystal's structure and ground state.", "r²SCAN puts the magnetic metals Cr, Fe and Co too low in energy beside many of their compounds, so one that has been made can seem unstable, most of all where that element is among its competing phases.", "The magnetic orders were compared without spin–orbit coupling, which is strong on Rh, and can change which is lowest.", "r²SCAN can give a metal moments that are too large, or that the real one lacks, and can choose the wrong order."], "caution": "The crystal's structure or ground state is in some doubt; see the notes after the results.", "values": {"unscreened_plasma_energy_of_free_electrons_eV": 5.48, "least_unscreened_plasma_energy_over_polarisations_eV": 5.32, "polarisation_of_plasmon_and_onset": "none, as they are those of the mean ε", "lowest_plasmon_eV": null, "interband_onset_eV": null, "reflectance_percent": {"450 nm": 52, "550 nm": 57, "633 nm": 60, "650 nm": 60}, "permittivity_at_633_nm": {"ε1": -5.3, "ε2": 23}, "dip_in_reflectance": {"wavelength_nm": 420, "reflectance_percent": 51}, "interband_ε2": {"0.5 eV": 86, "0.75 eV": 49, "1 eV": 32, "1.25 eV": 28, "1.5 eV": 23, "2 eV": 22, "3 eV": 16, "5 eV": 6.5}, "plasmonic_quality_−ε1/ε2_at_633_nm": 0.23, "colour_CIELAB": {"L*": 80, "a*": 2, "b*": 5, "C*": 5}, "sunlight_absorbed_by_an_opaque_piece_percent": 36, "daylight_through_a_10_nm_film_percent": 24, "width_of_hyperbolic_range_eV": 0.0, "absorption_of_a_small_sphere_in_water_um2_per_um3": {"400 to 700 nm": 15, "700 to 1350 nm": 5.0}, "mean_interband_ε2_from_800_to_2500_nm": 40}, "structure": {"cell": {"a": 4.186, "c": 5.846}, "sites": [["Fe", "1a", 0, 0, 0], ["Fe", "1b", 0, 0, 0.5], ["Fe", "4i", 0, 0.5, 0.246], ["Rh", "1c", 0.5, 0.5, 0], ["Pt", "1d", 0.5, 0.5, 0.5]], "relaxed_in": "r²SCAN", "starting_structure": "a guess, made by putting other elements into another crystal's structure, and relaxing or resizing it with learned potentials"}, "ground_state": {"method": "r²SCAN", "program": "dft", "energy_above_hull_meV_per_atom": 19, "magnetic_order": "ferromagnetic"}, "notes_on_the_results": {"notes": ["The free electrons' plasma energy is 5.48 eV (5.6 across c and 5.3 along c). The mean ε₁ first rises through zero at 8.53 eV, but with an ε₂ of 2.8 that is too damped to count as a plasmon. With such a loss a zero counts only if its width is under a fifth of its energy, and this one's width is 6.45 eV. The mean ε has no plasmon up to 24 eV.", "The mean ε₂ of the transitions between bands is already over 1 at 0.3 eV, the lowest energy that is looked at, so no onset is given.", "At 633 nm, depending on the polarisation, it reflects 58% across c and 65% along c, a contrast of 7 points.", "The absorption of a small sphere of it in water has no strong, clear peak between 0.5 and 5 eV, but rises to 81 μm² per μm³ by 5 eV. The sphere's plasmon needs ε₁ near −3.5 and a small ε₂.", "The remaining notes are on the crystal's structure and ground state.", "The crystal's relaxation moved far from the starting structure."]}, "run_times": {"this_property": ["r²SCAN single point with independent-particle optics (8 atoms, 864 k-points, 153 bands, k·p interpolation between the k-points, spin-polarised): 2.8 min on 4 vCPUs (AMD EPYC)."]}}